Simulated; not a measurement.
{"formula": "BaCa3Rh", "space_group": "Imm2", "property": "orbital make-up of the electronic states", "method": {"name": "r²SCAN, with Löwdin's projections of the states", "program": "our DFT code", "known_error": "In our tests on 61 crystals, our DFT code and VASP agreed within 0.05 eV on a centre and 1 point on a share nine times in ten, but another choice of orbitals often changes a share by 10 to 60% of itself, and typically moves a centre by 0.1 eV, or by 0.3 for an early metal's d and 0.7 for a metal's p."}, "notes": ["Our DFT code projects the states on free atoms' orbitals, made orthogonal by Löwdin's method, and our own script averages over energy, so counts and shares are approximate.", "A shell's centre is the mean energy of the middle 80% of its filled states, over all its element's atoms, and its marks are the means around their 10% and 90% points. Its count includes its share of the bonds, so a formally empty shell has one too.", "Energies are from the Fermi level, and states are counted down to −12 eV, or −17 for Ba 5p. A shell may have gaps between its marks, so its centre is a mean and needn't be a level. Weight in a distant band can pull a mark far out, and the centre too.", "Densities of states are of both spins, and are converged to about 5%, except beside narrow peaks and in dips. Those at the Fermi level are averaged over about 0.1 eV, so beside a steep edge they take in its tail.", "The rest of the states lies in shells that aren't named, such as most elements' outer s, or in no orbital, as between the atoms. Most metals' empty p shells aren't projected on, so their neighbours' counts and shares take in part of that weight.", "The empty d shells of Ba and Ca are projected on for the shares, and not for the counts.", "The d shells of Ba and Ca are wide enough to take in part of the neighbours' states, so their weight at the Fermi level can be too high.", "These states are calculated without spin–orbit coupling, which would split Ba 5p."], "values": {"filled_shells": {"Ba 5p": {"electrons_per_atom": 6.0, "centre_eV": -14.09, "lower_mark_eV": -14.4, "upper_mark_eV": -13.9}, "Rh 4d": {"electrons_per_atom": 9.1, "centre_eV": -1.95, "lower_mark_eV": -2.3, "upper_mark_eV": -1.6}}, "states_at_the_fermi_level_per_eV_per_atom": 0.58, "mean_states_per_eV_per_atom_in_ranges_from_the_fermi_level": {"−1.5 to 0 eV": 0.6, "−0.3 to 0 eV": 0.54, "0 to 0.3 eV": 0.71, "0 to 1.5 eV": 1.02}, "shares_at_the_fermi_level_percent": {"Ca 3d": 38, "Ba 5d": 25, "Rh 4d": 6, "the rest": 31}, "states_at_the_fermi_level_per_eV_per_atom_of_its_element": {"Ba 5d": 0.73, "Ca 3d": 0.37, "Rh 4d": 0.16}}, "structure": {"cell": {"a": 9.11, "b": 9.44, "c": 8.701}, "sites": [["Ba", "4d", 0, 0.2008, 0], ["Ca", "4c", 0.2014, 0, 0.3646], ["Ca", "4c", 0.2971, 0, 0.74], ["Ca", "4d", 0, 0.2988, 0.5971], ["Rh", "2a", 0, 0, 0.6415], ["Rh", "2b", 0, 0.5, 0.9422]], "relaxed_in": "r²SCAN", "starting_structure": "a calculated one from the Alexandria database"}, "ground_state": {"method": "r²SCAN", "program": "our DFT code", "energy_above_hull_meV_per_atom": 28, "magnetic_order": "none"}, "notes_on_the_results": {"notes": ["Within 1.5 eV of the Fermi level the density of states, per eV and atom and averaged over about 0.1 eV, is highest (1.23) at +0.95 eV. Within 1.5 eV of the Fermi level it is lowest (0.41) at −1.35 eV."]}, "run_times": {"this_property": ["Our DFT code, r²SCAN single point with density of states, 2 runs (10 atoms, 6×6×6 k-mesh, 11×11×11 k-mesh for the density of states): 1.9 to 3.2 min each on 16 vCPUs (Intel Xeon).", "Of these, the runs added for the analysis of the shells (methods run: r²SCAN) used 30 vCPU-minutes.", "Of these, the runs added for the analysis of the Fermi level (methods run: r²SCAN) used 52 vCPU-minutes.", "A calculation may also rest on runs that weren't added for it."]}}